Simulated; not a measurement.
{"formula": "Rb2Ni3S4", "space_group": "Fmmm", "property": "phonon spectrum", "method": {"name": "harmonic phonons by finite displacements in r²SCAN", "program": "The DFT code for the forces and phonopy 4.13 for the interpolation, with our own scripts for the force constants and sums", "known_error": "In our tests of r²SCAN on insulators without moments, the highest optical frequency at Γ, without any longitudinal shift, was typically 1.3% from the measured one (91 crystals) and the entropy at 298 K 1.2% (62), with nine in ten within about 6 and 4%, but one soft polar mode was 30% too low."}, "notes": ["The force constants are from frozen waves at 5 distinct wavevectors, on a superlattice that is at least 11 Å across.", "The LO–TO splitting is from Born charges and ε∞ found by perturbation theory with r²SCAN.", "The sums over the modes are given whether or not the crystal survives to each temperature, and leave out anharmonicity and thermal expansion.", "An instability between the calculated wavevectors could be missed, as could a weak one to a uniform strain.", "The Debye temperature is that of a Debye spectrum with the same mean frequency, and can lie far from the usual one, which rests on the sound waves.", "The dispersion's lines are in the reciprocal axes of the conventional cell, and run from Γ up to the wave that doubles the primitive cell. A point with * is interpolated, which is least sure for the lowest branches, and can make a real mode imaginary. At ζ = 0 the longitudinal modes have their shift for that direction.", "Wavevectors q are in the reciprocal axes of the conventional cell. After ≡ comes the shortest equivalent one."], "values": {"has_imaginary_modes": false, "highest_frequency_cm-1": 379, "optical_frequencies_at_gamma_cm-1": [68, 71, 79, 83, 84, 93, 133, 166, 168, 181, 183, 224, 242, 246, 291, 296, 297, 303, 310, 345, 346, 347, 364, 376], "frequencies_at_zone_boundary_cm-1": {"q = (0, 0, 1)": [17, 30, 46, 65, 72, 79, 81, 90, 94, 133, 166, 167, 181, 183, 226, 242, 245, 292, 296, 296, 303, 311, 346, 346, 351, 367, 376], "q = (0, 1, 0)": [56, 61, 64, 65, 75, 76, 84, 84, 110, 144, 144, 144, 152, 163, 211, 244, 269, 288, 303, 309, 324, 329, 334, 334, 344, 368, 379], "q = (1/2, 1/2, 1/2)": [58, 62, 63, 68, 71, 76, 85, 86, 105, 140, 142, 147, 152, 162, 207, 247, 266, 287, 305, 313, 320, 326, 330, 339, 346, 371, 373], "q = (1, 0, 0) ≡ (0, 1, 1)": [62, 63, 65, 67, 71, 72, 83, 83, 104, 142, 143, 145, 152, 161, 210, 244, 270, 289, 304, 309, 325, 329, 333, 336, 345, 366, 375]}, "dispersion_cm-1": {"(ζ, 0, 0)": {"ζ = 0": [0, 0, 0, 68, 71, 79, 83, 93, 96, 133, 166, 168, 181, 183, 224, 242, 246, 291, 296, 297, 303, 310, 345, 347, 348, 364, 376], "ζ = 1/2*": [55, 58, 61, 63, 71, 84, 85, 86, 110, 118, 144, 147, 160, 175, 199, 248, 267, 285, 308, 314, 315, 325, 333, 339, 345, 370, 373], "ζ = 1": [62, 63, 65, 67, 71, 72, 83, 83, 104, 142, 143, 145, 152, 161, 210, 244, 270, 289, 304, 309, 325, 329, 333, 336, 345, 366, 375]}, "(0, ζ, 0)": {"ζ = 0": [0, 0, 0, 68, 71, 79, 83, 84, 106, 133, 166, 168, 181, 183, 225, 242, 246, 291, 296, 297, 303, 310, 345, 346, 349, 364, 376], "ζ = 1/2*": [26, 31, 60, 67, 78, 79, 81, 83, 105, 135, 143, 166, 169, 176, 218, 243, 256, 295, 297, 306, 306, 320, 342, 344, 345, 365, 377], "ζ = 1": [56, 61, 64, 65, 75, 76, 84, 84, 110, 144, 144, 144, 152, 163, 211, 244, 269, 288, 303, 309, 324, 329, 334, 334, 344, 368, 379]}, "(0, 0, ζ)": {"ζ = 0": [0, 0, 0, 68, 79, 83, 84, 93, 94, 133, 166, 168, 181, 183, 224, 242, 246, 291, 296, 297, 303, 310, 346, 347, 351, 364, 376], "ζ = 1/2*": [12, 20, 31, 70, 72, 78, 89, 91, 92, 133, 167, 167, 181, 183, 225, 242, 245, 292, 296, 297, 303, 310, 346, 346, 351, 365, 376], "ζ = 1": [17, 30, 46, 65, 72, 79, 81, 90, 94, 133, 166, 167, 181, 183, 226, 242, 245, 292, 296, 296, 303, 311, 346, 346, 351, 367, 376]}}, "density_of_states": {"bin_width_cm-1": 20, "percent_of_modes": [0, 2, 6, 14, 9, 3, 5, 5, 8, 1, 3, 0, 5, 2, 5, 10, 7, 7, 7]}, "mean_frequency_cm-1": 201, "mean_frequency_by_element_cm-1": {"Rb": 72, "Ni": 207, "S": 261}, "debye_temperature_of_the_mean_frequency_K": 386, "widest_gap_cm-1": 16, "branch_groups": [{"branches": 15, "range_cm-1": [0, 226], "kinetic_energy_percent": {"Rb": 40, "Ni": 39, "S": 22}}, {"branches": 10, "range_cm-1": [242, 351], "kinetic_energy_percent": {"S": 75, "Ni": 25}}, {"branches": 2, "range_cm-1": [364, 379], "kinetic_energy_percent": {"S": 66, "Ni": 34}}], "zero_point_energy_meV_per_atom": 37.4, "vibrational_free_energy_meV_per_atom": {"50 K": 37, "100 K": 32, "200 K": 14, "298 K": -14, "600 K": -144, "1000 K": -373}, "vibrational_entropy_J_per_K_mol_atoms": {"50 K": 4.4, "100 K": 11.5, "200 K": 23.5, "298 K": 32.1, "600 K": 48.7, "1000 K": 61.2}, "isochoric_heat_capacity_J_per_K_mol_atoms": {"50 K": 7.2, "100 K": 13.7, "200 K": 20.4, "298 K": 22.6, "600 K": 24.3, "1000 K": 24.7}, "isochoric_specific_heat_at_298_K_J_per_g_K": 0.428, "mean_on_site_force_constant_N_per_m": {"Rb": 28, "Ni": 186, "S": 145}, "rms_displacement_along_one_axis_at_298_K_Å": {"Rb": 0.148, "Ni": 0.112, "S": 0.119}, "rms_displacement_along_one_axis_at_0_K_Å": {"Rb": 0.054, "Ni": 0.045, "S": 0.053}, "rms_displacement_by_axis_at_298_K_Å": {"Rb": {"a": 0.138, "b": 0.146, "c": 0.159}, "Ni": {"a": 0.103, "b": 0.103, "c": 0.128}, "S": {"a": 0.114, "b": 0.114, "c": 0.128}}}, "structure": {"cell": {"a": 5.865, "b": 9.934, "c": 13.804}, "sites": [["Rb", "8i", 0, 0, 0.3383], ["Ni", "4a", 0, 0, 0], ["Ni", "8e", 0.25, 0.25, 0], ["S", "16m", 0, 0.1677, 0.1037]], "relaxed_in": "r²SCAN", "starting_structure": "a calculated one from the Materials Project"}, "ground_state": {"method": "r²SCAN", "program": "dft", "energy_above_hull_meV_per_atom": 0, "magnetic_order": "none"}, "notes_on_the_results": {"notes": ["The optical frequencies at Γ are without the shift of the longitudinal modes, which takes none above the highest.", "The zone's boundary is listed only where a wave doubles the cell. The softest mode there has 39% of its kinetic energy on Rb, 35% on Ni and 25% on S, and moves the atoms mostly along b.", "The remaining notes are on the crystal's structure and ground state.", "At its size, the gap in r²SCAN is typically 20 to 40% too narrow, by our tests, and can be under half the real one."]}, "run_times": {"this_property": ["r²SCAN single point, 13 runs (9 atoms, 128 k-points): 14 to 39 s each on 4 vCPUs (AMD EPYC), summing to 6.6 min.", "r²SCAN single point, 31 runs (18 atoms, 64 k-points): 15 to 22 s each on 16 vCPUs (AMD EPYC), summing to 9.3 min.", "r²SCAN DFPT permittivity and Born charges with their ground state (9 atoms, 135 k-points, further k-points of its own for the field's response): 35 s on 16 vCPUs (AMD EPYC).", "phonopy, phonon spectrum and thermal properties from given force constants (9 atoms): 3 s on 4 vCPUs (AMD EPYC).", "phonopy, phonon density of states from given force constants (9 atoms): 2 s on 4 vCPUs (AMD EPYC).", "phonopy, phonon dispersion from given force constants (9 atoms): 1 s on 4 vCPUs (AMD EPYC).", "Together these used 3.1 vCPU-hours."]}}